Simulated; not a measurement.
{"formula": "C6H4N2S4", "space_group": "P2_1/c", "property": "effective masses", "method": {"name": "r²SCAN+rVV10 without spin–orbit coupling or phonons, as the bare bands' conductivity masses, averaged over each edge's carriers at 300 K", "program": "The DFT code and BoltzTraP2 26.3.1"}, "notes": ["A carrier's mass is the harmonic mean over directions.", "The distance to the next band is the least at one k-point, among the states within 0.1 eV of the edge.", "Coordinates of k are in the reciprocal axes of the conventional cell.", "The remaining notes are on the crystal's structure and ground state.", "In a crystal of molecules, the gap in r²SCAN+rVV10 was typically 35 to 45% narrower than by G₀W₀ in our tests."], "caution": "Some of these results are doubtful; see the notes after them.", "structure": {"cell": {"a": 3.868, "b": 10.081, "c": 11.171, "beta": 101.03}, "sites": [["C", "4e", 0.0755, 0.1254, 0.138], ["C", "4e", 0.1268, 0.1242, 0.5991], ["C", "4e", 0.2851, 0.1723, 0.2385], ["H", "4e", 0.0056, 0.5228, 0.3748], ["H", "4e", 0.4048, 0.1146, 0.3175], ["N", "4e", 0.1051, 0.0048, 0.5568], ["S", "4e", 0.0845, 0.737, 0.4779], ["S", "4e", 0.3768, 0.1595, 0.7426]], "relaxed_in": "r²SCAN+rVV10", "starting_structure": "a measured one from the Crystallography Open Database"}, "values": {"electron_mass_mₑ": 2.1, "electron_masses_by_direction_mₑ": {"at 22° from [101]": 1.4, "along b": 2.4, "at 30° from [10−1]": 3.0}, "electron_density_of_states_mass_mₑ": 3.2, "effective_density_of_conduction_states_at_300_K_per_cm3": 1.5e+20, "conduction_bottom_at": "near k = (0.12, 0, 0.39)", "distance_to_the_next_conduction_band_eV": 0.0, "hole_mass_mₑ": 4.0, "hole_masses_by_direction_mₑ": {"at 3° from the normal to the bc plane": 1.6, "along b": 14, "at 3° from c": 15}, "hole_density_of_states_mass_mₑ": 7.5, "effective_density_of_valence_states_at_300_K_per_cm3": 5.2e+20, "valence_top_at": "near k = (0.04, 0, −0.31)", "distance_to_the_next_valence_band_eV": 0.0}, "ground_state": {"method": "r²SCAN+rVV10", "program": "dft", "energy_above_hull_meV_per_atom": 351, "magnetic_order": "none"}, "notes_on_the_results": {"notes": ["The valence band comes within 0.02 eV of its top at Γ too.", "A check of the slopes at some points suggests that the interpolation makes the holes about 8% too heavy."], "on_the_method": {"known_error": "We have no test on crystals of molecules or on bands as narrow as its holes', whose masses depend strongly on the functional, and whose real carriers often hop as small polarons."}}, "run_times": {"this_property": ["r²SCAN+rVV10 single point with band energies, 7 runs (32 atoms, 24 k-points): from 7 s (bands at 24 k-points) to 24 s (bands at 320 k-points) on 16 vCPUs (AMD EPYC), summing to 1.7 min.", "BoltzTraP2, band interpolation and Boltzmann transport (32 atoms, 5 bands, 582 irreducible k-points): 21 s on 4 vCPUs (AMD EPYC).", "Together these used 29 vCPU-minutes."]}}